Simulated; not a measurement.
{"formula": "Eu2O3", "space_group": "P-3m1", "property": "band gap", "method": {"name": "HSE06, without phonons or spin–orbit coupling", "program": "dft", "known_error": "We have no test on trivalent europium, whose empty 4f level may set the gap, and in our tests on three chalcogenides of divalent europium, whose gaps start from 4f levels, HSE06 was 1 to 1.5 eV narrower than the measured gap."}, "notes": ["HSE06 with spin–orbit coupling isn't set up here for magnets.", "Spin–orbit coupling, which is left out, splits a partly filled f shell, and may change this gap markedly.", "The remaining notes are on the crystal's structure and ground state.", "A real form can lie above another if it is made at high pressure or temperature. DFT can also misrank two forms, as r²SCAN puts rutile above anatase, and hcp Co above bcc.", "r²SCAN puts Eu's filled 4f levels too high, which narrows the gap of a compound of divalent Eu or closes it, and its volume can be 5% too small. It also binds trivalent Eu too weakly, by about 0.6 eV for each Eu atom beyond its usual error, in our test against measurement.", "r²SCAN can choose the wrong magnetic order, or give one to a crystal that really has none."], "caution": "The crystal's structure or ground state is in some doubt; see the notes after the results.", "structure": {"cell": {"a": 3.765, "c": 5.84}, "sites": [["Eu", "2d", "1/3", "2/3", 0.2438], ["O", "1a", 0, 0, 0], ["O", "2d", "1/3", "2/3", 0.6494]], "relaxed_in": "r²SCAN", "starting_structure": "a calculated one from the Materials Project"}, "values": {"band_gap_eV": 3.03, "gap_type": "direct", "valence_top_at": "Γ", "conduction_bottom_at": "Γ", "least_direct_gap_eV": 3.03, "band_gap_with_spin_orbit_eV": null}, "measured": ["Measured on Eu2O3 (cubic, Ia-3): band gap 4.9 eV (powder, O K-edge XANES and K-alpha XES).", "Measured on Eu2O3 (cubic, Ia-3): band gap 4.3 eV.", "Measured on Eu2O3 (Ia-3): band gap 4.5 eV.", "Measured on Eu2O3 (Ia-3): optical gap 4.3 eV (give or take 0.3, at an unstated temperature, by optical measurements)."], "ground_state": {"method": "r²SCAN", "program": "dft", "energy_above_hull_meV_per_atom": 26, "band_gap_eV": 0.17, "magnetic_order": "ferromagnetic"}, "notes_on_the_results": {"notes": ["Both edges belong to the majority spin.", "The conduction bands are as low at A, to within 0.01 eV.", "The remaining notes are on the crystal's structure and ground state.", "The crystal lies 26 meV per atom above another structure of this formula, a measured one (COD 2300536) in space group Ia-3.", "Its Eu has a moment of about 6 μB, which marks it as trivalent, or nearly so. The real trivalent ion has no moment in its ground state, since its orbital moment, which is left out here, cancels its spin. r²SCAN also puts its one empty majority-spin 4f level at or just above the Fermi level, which closes any real gap or makes it far too narrow."]}, "run_times": {"this_property": ["HSE06 single point (5 atoms, 144 k-points, spin-polarised): 14 s on 16 vCPUs (AMD EPYC)."]}}